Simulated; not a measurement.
{"property": "capture of carriers at a defect's level", "host": "hafnon, HfSiO₄", "formula": "HfSiO4", "space_group": "I4_1/amd", "defect": "Ti on a site of Hf", "symbol": "Ti_Hf", "level": "(+1/0)", "series": ["Capture at the levels of Ti_Hf in hafnon, HfSiO₄", "Capture at the (+1/0) level of Ti_Hf in hafnon, HfSiO₄, alone and with a neighbouring defect", "Capture at the (+1/0) level of defects on a site of Hf in hafnon, HfSiO₄", "Capture at the (+1/0) level of Ti on a cation's site, in several hosts"], "method": "Every value is calculated by DFT, and not measured, in our plane-wave PAW DFT code. Each is under its method's name: the screened hybrid HSE06; DD-r²SCAN, which is r²SCAN with a share of 1/ε∞ = 0.269 of unscreened exact exchange; the middle-range hybrid HISS; or plain r²SCAN, whose gap is too narrow. The cell has 180 sites, on r²SCAN's lattice, with one mean-value k-point and smooth cutoffs centred on 510 eV (HSE06 and HISS) and 540 eV (DD-r²SCAN and r²SCAN). Each charge's start came from a search of many sites, shapes and spins in r²SCAN and HSE06, on an earlier build. HSE06 relaxed those starts. To find two states that a downhill path joins, one charge's structure is then given the other charge and relaxed. Each method relaxed both states at those spins, and followed each along the line through the minima, with closed shells kept unpolarised. Lower electronic states were searched for at both minima's structures, and not at the other points. The points take a looser SCF tolerance than the default, which moved a test's energy by under 0.2 meV. Where the carrier leaves its orbital on the defect, the difference of the two curves is extended as a straight line. Levels have Kumagai and Oba's correction (Phys. Rev. B 89, 195205), and count from that method's own band edges. The ions beyond the cell are added, as a second vibration that a point charge displaces, to the relaxation energies, Huang–Rhys factors, light, barriers and cross-sections. Cross-sections follow Alkauskas, Yan and Van de Walle (Phys. Rev. B 90, 075202), on each method's anharmonic curves. All take HSE06's electron–phonon coupling with the bands within 26 meV of the edge, uncorrected for the cell's charge, and a point charge's Sommerfeld factor at HSE06's harmonic mean mass. That analysis is by our own code. There is no spin–orbit coupling, dispersion term, vibrational entropy or narrowing of the gap by vibrations.", "lab_check": {"result": "This kind missed most of the marks that were set before it was compared with measurements. Only its levels passed. The figures are HSE06's, mostly for Si, Ge and GaN, and no gate oxide or silicon nitride was checked.", "levels": "Passed in HSE06 and DD-r²SCAN, and missed in the other two. 55 of 57 were found, and missed by 0.13 eV on average (10% of the gap), and by up to 0.67. DD-r²SCAN's missed by 0.13, HISS's by 0.18 and r²SCAN's by 0.28. Differences within a host missed by 0.14 eV, which is 90% of their mean size, though those over 0.2 eV had the right sign in 93% of pairs. The only three in oxides (Ga₂O₃ and ZnO) were all about 0.4 eV too shallow (34 to 71% of their depth). HSE06's gaps of GaN and AlN are 8% too narrow, and the other hybrids' 5 to 16% too wide. Oxides' gaps may be further off.", "relaxation_energies": "Missed. 20 were too large by 0.17 eV on average (53% of the measured mean), as an offset and not a factor, and the other hybrids' were larger still. In GaN about 0.07 eV of that comes from how the measured ones are defined. Changes within a host were good to 28%, and those over 0.1 eV had the right sign in 96% of pairs. Ten phonon energies were 37% too low, largely as they leave out the ions beyond the cell.", "light": "Missed. All 16 energies were too low, by 0.45 eV on average (17%; DD-r²SCAN's missed by 12% and HISS's by 11%) and by up to 1.3 in ZnO, though changes over 0.2 eV within a host all had the right sign. Ten widths in GaN were within 11% on average, but their order was unreliable.", "cross_sections": "Missed badly. 30 of 44 got a value. The 16 that release under three times their relaxation energy were off by a median factor of 10, and by up to 10⁵. The other 14 were off by a median factor of about 6,000, and by up to 10¹⁰ or more, nearly all too low, as were all 7 at attractive centres.", "barriers": "Missed. The cross-sections' own had a value for only 11, which missed by 0.02 eV on average, or as much as their size. Of the 16 classical barriers on the curves, 8 were under 0.1 eV, and the rest were 0.12 to 2.3 eV. So a high barrier or a small cross-section here doesn't show that the real capture is slow."}, "known_error": "A random sample, of 69 levels of 25 defects, was repeated in HSE06 in a cell about twice as large, at one k-point. In gaps over 2 eV the levels moved by 0.3% of the gap on average, the relaxation energies by 1.5% of their mean and the barriers by 5% of theirs. In narrower gaps those were 1.3%, 7% and 27%, the last mostly in a few cases. Cross-sections typically moved under twofold, but at worst by over 10⁵ (in Ge). By the later, fuller set of those repeats, about one in nine distances between the minima, and one in seven Huang–Rhys factors, moved by 10% or more. Searching 26 crossings in all coordinates changed their barriers by about 20% of their mean, and lowered 5 by over 0.1 eV. In a small cell, VASP's HSE06 repeated 172 sums of the two relaxation energies to 0.3% of their mean in the wider gaps, and to 0.5% in the narrower. In one more it ended in another electronic state, and was 55% higher. A barrier that rests on an extended curve is rough. Searching 61 defects again, with three times the random moves, found a lower state at 7 of their 183 stable charges (4%).", "definitions": "Q is the mass-weighted distance along the straight line from the higher charge's minimum (x = 0) to the lower's (x = 1). A charge's relaxation energy is its energy at the other's structure above its own minimum. Its phonon energy is from the cell's curvature along Q about that minimum, and its Huang–Rhys factor counts the phonons in its relaxation. A barrier on the curves is the least classical energy at which the two states meet, with the carrier at its band's edge. Tunnelling or a crossing off the line can make a real activation energy far lower, and a repulsive centre's field adds to it. Marcus's is (released − λ)²/4λ, for the mean relaxation energy λ, where the two are within twofold. A capture is inverted if it releases more than the final charge's relaxation energy. Light's energies are vertical ones, between the level and that band's edge. They're given where they lie in the gap and both charges keep the carrier on the defect, and don't show that it glows. A width is at half height, for a Gaussian. It takes one vibration along the line for all those in the cell, and so is narrower than they would give wherever soft and stiff ones both take part. A cross-section is for direct capture by many phonons alone, into one final structure, and is the coefficient over √(3kT/m), with the density-of-states mass. It leaves out capture through excited or hydrogen-like states, other vibrations, Auger capture and light, so a real one can be far larger. The carrier is taken to be in its band, though many oxides trap holes by themselves. A host's atom between the sites, with an empty site beside it, has sometimes just swung aside by about 1 Å, with its bonds whole. A small v is a vacancy.", "notes_with_values_in_HSE06_unless_they_name_another_method": ["Some of these results are doubtful; see the notes after them."], "band_gap_eV": {"HSE06": 7.24, "DD-r²SCAN": 8.59, "HISS": 8.21, "r²SCAN": 5.99}, "level_above_valence_band_eV": {"HSE06": 0.12, "DD-r²SCAN": 0.85, "HISS": 0.62}, "distance_between_the_minima_u½Å": {"HSE06": 3.29, "DD-r²SCAN": 3.4, "HISS": 3.46}, "longest_move_of_an_atom_Å": {"HSE06": 0.42, "DD-r²SCAN": 0.37, "HISS": 0.37}, "part_of_each_relaxation_energy_from_ions_beyond_the_cell_eV": 0.31, "states": [{"charge": 1, "net_spin_μB": 1, "structure_in_HSE06": "One Ti lies on an 8-fold site of Hf, with 7 O at 1.93 to 2.23 Å.", "relaxation_is_a_rough_one_from_an_extended_curve_in": "HSE06, DD-r²SCAN and HISS", "relaxation_energy_eV": {"HSE06": 1.14, "DD-r²SCAN": 1.52, "HISS": 1.63}, "phonon_energy_meV": {"HSE06": 30, "DD-r²SCAN": 33, "HISS": 33}, "Huang_Rhys_factor": {"HSE06": 31.0, "DD-r²SCAN": 40.0, "HISS": 43.0}}, {"charge": 0, "net_spin_μB": 0, "structure_in_HSE06": "One Ti lies on an 8-fold site of Hf, with 8 O at 2.03 to 2.22 Å.", "relaxation_energy_eV": {"HSE06": 1.56, "DD-r²SCAN": 1.67, "HISS": 1.73}, "phonon_energy_meV": {"HSE06": 34, "DD-r²SCAN": 35, "HISS": 35}, "Huang_Rhys_factor": {"HSE06": 40.0, "DD-r²SCAN": 43.0, "HISS": 44.0}}], "electron_capture": {"reaction": "Ti_Hf(+1) + e⁻ → Ti_Hf(0)", "centre": "attractive", "energy_released_eV": {"HSE06": 7.12, "DD-r²SCAN": 7.74, "HISS": 7.59}, "barrier_on_the_curves_eV": {"HSE06": "over 2.5", "DD-r²SCAN": "over 2.5", "HISS": "over 2.5"}, "Marcus's_barrier_eV": {"HSE06": "over 2.5", "DD-r²SCAN": "over 2.5", "HISS": "over 2.5"}, "emitted_light_eV": {"HSE06": 5.57, "DD-r²SCAN": 6.07, "HISS": 5.86}, "its_width_at_0_K_eV": {"HSE06": 0.62, "DD-r²SCAN": 0.61, "HISS": 0.62}, "doubts_on_the_cross_section": "In HSE06 the capture releases over three times its relaxation energy, where one vibration gives far too little, and other routes usually take over. An attractive centre often captures much faster through its hydrogen-like states.", "direct_multiphonon_cross_section_at_300_K_cm²": {"HSE06": "under 1e-24", "DD-r²SCAN": "under 1e-24", "HISS": "under 1e-24"}, "in_HSE06": {"coupling_eV_per_u½Å": 0.016, "coupling_taken_at": "Ti_Hf(+1)", "Sommerfeld_factor_at_300_K": 23.0}}, "hole_capture": {"reaction": "Ti_Hf(0) + h⁺ → Ti_Hf(+1)", "centre": "neutral", "energy_released_eV": {"HSE06": 0.12, "DD-r²SCAN": 0.85, "HISS": 0.62}, "barrier_rests_on_an_extended_curve_in": "HSE06, DD-r²SCAN and HISS", "barrier_on_the_curves_eV": {"DD-r²SCAN": 0.09}, "Marcus's_barrier_eV": {"HSE06": 0.28, "DD-r²SCAN": 0.09, "HISS": 0.17}, "absorbed_light_that_frees_the_carrier_eV": {"HSE06": 1.68, "DD-r²SCAN": 2.52, "HISS": 2.35}, "direct_multiphonon_cross_section_at_300_K_cm²": {"HSE06": 1.5e-18, "DD-r²SCAN": 1.8e-15, "HISS": 6.1e-17}, "its_range_among_the_hybrids_in_decades": 3.1, "in_HSE06": {"coupling_eV_per_u½Å": 0.029, "coupling_taken_at": "Ti_Hf(+1)", "Sommerfeld_factor_at_300_K": 1.0, "coefficient_at_300_K_cm³_per_s": 9.2e-12, "cross_section_cm²": {"150 K": 3.7e-21, "450 K": 1.8e-17}, "its_activation_energy_near_300_K_eV": 0.18}}, "agreement_between_methods": {"the_level_lies": {"in the gap's lower half": "HSE06, DD-r²SCAN and HISS"}, "the_lower_barrier_on_the_curves_is": {"the hole's": "HSE06, DD-r²SCAN and HISS"}, "the_electron's_capture_is": {"inverted": "HSE06, DD-r²SCAN and HISS"}, "the_hole's_capture_is": {"not inverted": "HSE06, DD-r²SCAN and HISS"}, "range_of_λ_among_the_hybrids_as_percent_of_its_mean": 22}, "atoms_in_HSE06": {"orbital_that_takes_the_carrier": "By Löwdin's projections at x = 0.5 and one k-point, which can make like atoms differ, it has 43% on O8 (mostly p), 16% on O10 (mostly p), 6% on O9 (mostly p) and 6% on O7 (mostly p), and 9% on the half of the atoms that is furthest from the defect.", "bonds_and_near_distances_that_change_most_Å_from_+1_to_0": ["O8–Ti1 2.822 → 2.221", "O8–O10 2.41 → 2.85", "O4–Ti1 2.071 → 2.220", "O6–Ti1 2.081 → 2.220", "Hf1–O7 2.218 → 2.103", "O1–Ti1 1.926 → 2.030", "O11–Hf2 2.060 → 2.135"], "columns": "atom | place at x = 0, in Å from the defect's middle | move to x = 1, in Å | moments at x = 0 and 1, in μB | Bader charges likewise", "nearest_atoms": ["Ti1 | 0.00 0.00 0.00 | -0.11 -0.01 -0.19 | 0.00 0.00 | 2.51 2.51", "O1 | 1.91 -0.01 0.27 | -0.03 0.00 -0.04 | 0.00 0.00 | -1.46 -1.49", "O2 | -0.11 1.95 -0.58 | 0.01 0.03 -0.03 | 0.00 0.00 | -1.49 -1.49", "O3 | -0.14 -1.95 -0.60 | 0.03 -0.05 0.00 | 0.01 0.00 | -1.49 -1.49", "O4 | -0.08 1.17 1.71 | -0.03 0.01 -0.02 | 0.00 0.00 | -1.48 -1.50", "O5 | -2.07 -0.01 0.17 | -0.03 0.01 0.06 | 0.02 0.00 | -1.50 -1.49", "O6 | -0.07 -1.19 1.70 | -0.03 -0.01 -0.02 | 0.00 0.00 | -1.48 -1.50", "O7 | 0.97 -0.01 -2.01 | 0.12 0.00 -0.05 | 0.05 0.00 | -1.51 -1.50", "O8 | -1.49 0.16 -2.39 | 0.19 -0.17 0.33 | 0.62 0.00 | -1.06 -1.50", "Hf1 | 3.16 -0.01 -1.69 | -0.01 0.00 0.02 | 0.00 0.00 | 2.85 2.85", "Hf2 | -3.48 -0.03 -1.66 | 0.11 0.02 -0.01 | 0.00 0.00 | 2.84 2.85", "O9 | -0.04 1.21 -4.30 | -0.07 -0.02 0.06 | 0.03 0.00 | -1.52 -1.54", "O10 | -3.32 1.17 -3.58 | -0.07 0.04 0.00 | 0.21 0.00 | -1.40 -1.54", "O11 | -5.50 0.00 -2.09 | 0.03 -0.02 0.00 | 0.00 0.00 | -1.53 -1.54"]}, "curves_in_HSE06": {"columns": "x | Q in u½Å | the cell's energy in eV above its own minimum, of Ti_Hf(+1) | of Ti_Hf(0). Brackets mark a point that the curve leaves out, as one charge's electrons are changing their state there or before it, and a dash one that wasn't obtained.", "points": ["-1.28 | -4.22 | 2.626 | 7.396", "-0.97 | -3.20 | 1.420 | 5.269", "-0.66 | -2.18 | 0.622 | 3.605", "-0.37 | -1.23 | 0.186 | 2.398", "0.00 | 0.00 | 0.000 | 1.252", "0.25 | 0.82 | 0.066 | 0.712", "0.50 | 1.65 | 0.220 | 0.326", "0.75 | 2.47 | (0.282) | 0.086", "1.00 | 3.29 | (0.261) | 0.000", "1.33 | 4.36 | (0.432) | 0.184", "1.57 | 5.17 | (0.881) | 0.657", "1.79 | 5.89 | – | 1.467", "1.98 | 6.53 | – | 2.679"]}, "host_crystal": {"primitive_cell_Å": ["3.2906 3.2906 2.9854", "-3.2906 -3.2906 2.9854", "3.2906 -3.2906 -2.9854"], "supercell_matrix": [[3, 1, 1], [-1, 0, 2], [-2, -3, -2]], "nearest_image_Å": 13.7, "means_over_directions_in_r²SCAN": {"optical_permittivity": 3.72, "static_permittivity": 11.6, "mean_longitudinal_optical_phonon_meV": 95}, "masses_of_one_band_and_valley_in_HSE06": {"electron": {"density_of_states": 6.1, "harmonic_mean": 2.6}, "hole": {"density_of_states": 3.6, "harmonic_mean": 2.3}}}, "notes_on_the_results": {"notes_with_values_in_HSE06_unless_they_name_another_method": ["In DD-r²SCAN and HISS the carrier changes its orbital on the defect between the minima. The curves keep to one orbital, so barriers beyond that change are less sure.", "In r²SCAN a carrier spread over the cell on relaxing, so there are no values."]}, "run_times": ["HSE06 relaxation and search for lower electronic states in our DFT code, 3 runs (180 atoms): 30 to 40 s each on one H100.", "HSE06 in our DFT code: both charges' relaxations, the points of both curves, and the searches for lower electronic states (180 atoms): 285 s on one H100.", "HSE06 relaxation of the perfect supercell, and band edges in the primitive cell, in our DFT code (180 atoms): 23 s on one H200.", "HSE06 electron–phonon couplings with the band edges in our DFT code (180 atoms): 194 s on one H100.", "DD-r²SCAN in our DFT code: both charges' relaxations, the points of both curves, and the searches for lower electronic states (180 atoms): 414 s on one H100.", "DD-r²SCAN relaxation of the perfect supercell, and band edges in the primitive cell, in our DFT code (180 atoms): 21 s on one H200.", "HISS in our DFT code: both charges' relaxations, the points of both curves, and the searches for lower electronic states (180 atoms): 350 s on one H100.", "HISS relaxation of the perfect supercell, and band edges in the primitive cell, in our DFT code (180 atoms): 57 s on one H200.", "r²SCAN in our DFT code: both charges' relaxations, the points of both curves, and the searches for lower electronic states (180 atoms): 1,477 s on 32 vCPUs (Intel Xeon).", "r²SCAN relaxation of the perfect supercell, and band edges in the primitive cell, in our DFT code (180 atoms): 29 s on 32 vCPUs (AMD EPYC)."]}